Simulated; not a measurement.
{"formula": "CaAg9Sn2", "space_group": "R-3m", "property": "plasma frequency and Fermi velocity", "method": {"name": "r²SCAN", "program": "The DFT code and BoltzTraP2 26.3.1", "known_error": "In our tests on 28 metals, its plasma frequencies missed the measured ones by 13% in the median and were mostly too high, most of all in the magnets Fe and FeSn, at 1.7 and 2.6 times the measured."}, "notes": ["BoltzTraP2 interpolated the bands from 1794 irreducible k-points. The sums over the Fermi surface are at 300 K, without spin–orbit coupling. The plasma frequency is Drude's, unscreened. All electrons are taken to have one mean free path λ, which isn't calculated. Correlations that make electrons heavier are left out.", "The remaining notes are on the crystal's structure and ground state.", "r²SCAN puts grey tin, the reference for Sn, about 0.1 eV per atom too far below white tin, the metal (against the real difference in Mehl et al., arXiv:2010.07168). So a metal's formation energy can be about 0.1 eV too high for each Sn atom, as our fit to measured intermetallics also finds, with a wide scatter. That changes its energy above the hull only where elemental Sn is a competing phase."], "structure": {"cell": {"a": 5.587, "c": 27.19}, "sites": [["Ca", "3a", 0, 0, 0], ["Ag", "3b", 0, 0, 0.5], ["Ag", "6c", 0, 0, 0.334], ["Ag", "18h", 0.1646, 0.8354, 0.2486], ["Sn", "6c", 0, 0, 0.1439]], "relaxed_in": "r²SCAN", "starting_structure": "a calculated one from the Alexandria database"}, "values": {"plasma_frequency_eV": 4.55, "rms_fermi_velocity_1e5_m_per_s": 6.66, "resistivity_times_mean_free_path_1e-16_ohm_m2": 17.4, "lowest_plasma_frequency_eV": 4.33, "highest_plasma_frequency_eV": 4.96, "resistivity_times_mean_free_path_along_best_axis_1e-16_ohm_m2": 15.0, "resistivity_times_mean_free_path_along_worst_axis_1e-16_ohm_m2": 18.9}, "ground_state": {"method": "r²SCAN", "program": "dft", "energy_above_hull_meV_per_atom": 107, "magnetic_order": "none"}, "notes_on_the_results": {"notes": ["The plasma frequency is 4.33 eV in the ab plane and 4.96 along c, with a root mean square of 4.55. On their own k-mesh, these sums have 0.36 states per eV and atom at the Fermi level.", "The resistivity times λ is 18.9 × 10⁻¹⁶ Ω m² in the ab plane and 15.0 along c, with a harmonic mean of 17.4."]}, "run_times": {"this_property": ["r²SCAN single point with band energies (12 atoms, 196 k-points, bands at 42 k-points): 35 s on 4 vCPUs (Intel Xeon).", "r²SCAN single point with band energies, 9 runs (12 atoms, 196 k-points): from 17 s (bands at 98 k-points) to 79 s (bands at 897 k-points) on 16 vCPUs, summing to 6.3 min.", "BoltzTraP2, band interpolation and Boltzmann transport, 5 runs (12 atoms, 5 bands): from 5 s (42 irreducible k-points) to 24 s (1,794 irreducible k-points) on 4 vCPUs (AMD EPYC), summing to 51 s.", "Together these used 1.8 vCPU-hours."]}}